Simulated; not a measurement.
{"series": "Fluorite oxides with 2 La on cation sites and 1 anion vacancy, in a cell of 32 formula units, as a (001) film at +3% strain", "what_changes": "the host", "about": "These values are gathered from the members' own records, and the series may have further members that aren't given here. A pair of members is compared in the methods that have both. The methods disagree on it if two put it in opposite orders, each by more than any stated margin, and it's otherwise too close to tell if one is within that margin. Signs are counted likewise. A percentage is null where the mean size is within the margin. Agreement between methods doesn't show that they're right.", "quantities": [{"quantity": "the monoclinic (P2₁/c) phase's energy over that of the polar phase in the film's named orientation, in meV per formula unit", "methods_and_checks": ["DFT, from structures that the learned potential PET-MAD proposed. Each semilocal functional has its own relaxations, and any other method is a single point on those of r²SCAN+rVV10. A film is a bulk cell, strained from its own composition's stress-free polar phase. This phase takes its lowest orientation on that plane in r²SCAN+rVV10, while the polar one that it's set against isn't turned. The other methods mostly keep that orientation, which needn't be their lowest. The nearest checks against measurements follow, for r²SCAN+rVV10. The tetragonal phase's energy over the monoclinic's at 0 K, against the heats of that change in hot HfO2 and ZrO2: 28% too high on 2 values (mark 30%); the change is 98% off. This missed our marks. Whether the dopants with which one lab found a high remanent polarisation (Y, La, Sr, Ba, Nd, Sm and Er) favour polar over monoclinic HfO2, at 6.25%, more than those with a low one (Al, Ga, In, Mg, Co and Ni): 42 of 42 pairs go the right way. This met our marks. The order within either group wasn't tested. Which way HfO2's phases move with more Y, Sr, Ba, Mg or Ce, against experiment: 5 of 6 go the right way. This met our marks. The wrong one is Mg's."], "members": [{"member": "Hf0.5Zr0.5O2", "note": "The polar phase isn't kept in r²SCAN.", "r²SCAN+rVV10": -67.9, "PBEsol": -84.5, "LDA": -76.8, "HSE06": -90.1}, {"member": "HfO2", "note": "The polar phase isn't kept in r²SCAN.", "r²SCAN+rVV10": -74.4, "PBEsol": -89.9, "LDA": -83.3, "HSE06": -88.8}, {"member": "ZrO2", "note": "The polar phase isn't kept in r²SCAN.", "r²SCAN+rVV10": -64.1, "PBEsol": -81.7, "LDA": -73.5, "HSE06": -92.6}], "agreement": {"margin": 2.0, "all methods": {"on_each_member's_sign": {"agree": 3, "disagree": 0}, "on_each_pair's_order": {"agree": 0, "disagree": 2, "too_close_to_tell": 1}}, "PBEsol against r²SCAN+rVV10": {"on_each_member's_sign": {"agree": 3, "disagree": 0}, "on_each_pair's_order": {"agree": 3, "disagree": 0}, "mean_difference": -16.6, "mean_absolute_difference_as_percent_of_the_mean_size": 24.1, "mean_absolute_difference_in_changes_between_members_as_percent_of_their_mean_size": 20.4}, "LDA against r²SCAN+rVV10": {"on_each_member's_sign": {"agree": 3, "disagree": 0}, "on_each_pair's_order": {"agree": 3, "disagree": 0}, "mean_difference": -9.07, "mean_absolute_difference_as_percent_of_the_mean_size": 13.2, "mean_absolute_difference_in_changes_between_members_as_percent_of_their_mean_size": 4.9}, "HSE06 against r²SCAN+rVV10": {"on_each_member's_sign": {"agree": 3, "disagree": 0}, "on_each_pair's_order": {"agree": 0, "disagree": 2, "too_close_to_tell": 1}, "mean_difference": -21.7, "mean_absolute_difference_as_percent_of_the_mean_size": 31.5, "mean_absolute_difference_in_changes_between_members_as_percent_of_their_mean_size": 136.9}}}, {"quantity": "the best-oriented polar phase's energy over that of the polar phase in the film's named orientation, in meV per formula unit", "methods_and_checks": ["DFT, from structures that the learned potential PET-MAD proposed. Each semilocal functional has its own relaxations, and any other method is a single point on those of r²SCAN+rVV10. A film is a bulk cell, strained from its own composition's stress-free polar phase. This phase takes its lowest orientation on that plane in r²SCAN+rVV10, while the polar one that it's set against isn't turned. The other methods mostly keep that orientation, which needn't be their lowest. The nearest checks against measurements follow, for r²SCAN+rVV10. The tetragonal phase's energy over the monoclinic's at 0 K, against the heats of that change in hot HfO2 and ZrO2: 28% too high on 2 values (mark 30%); the change is 98% off. This missed our marks. Whether the dopants with which one lab found a high remanent polarisation (Y, La, Sr, Ba, Nd, Sm and Er) favour polar over monoclinic HfO2, at 6.25%, more than those with a low one (Al, Ga, In, Mg, Co and Ni): 42 of 42 pairs go the right way. This met our marks. The order within either group wasn't tested. Which way HfO2's phases move with more Y, Sr, Ba, Mg or Ce, against experiment: 5 of 6 go the right way. This met our marks. The wrong one is Mg's."], "members": [{"member": "Hf0.5Zr0.5O2", "note": "The polar phase isn't kept in r²SCAN.", "r²SCAN+rVV10": -25.0, "PBEsol": -23.0, "LDA": -23.8, "HSE06": -23.0}, {"member": "HfO2", "note": "The polar phase isn't kept in r²SCAN.", "r²SCAN+rVV10": -27.1, "PBEsol": -24.8, "LDA": -25.5, "HSE06": -22.4}, {"member": "ZrO2", "note": "The polar phase isn't kept in r²SCAN.", "r²SCAN+rVV10": -23.8, "PBEsol": -22.1, "LDA": -22.8, "HSE06": -24.0}], "agreement": {"margin": 2.0, "all methods": {"on_each_member's_sign": {"agree": 3, "disagree": 0}, "on_each_pair's_order": {"agree": 0, "disagree": 0, "too_close_to_tell": 3}}, "PBEsol against r²SCAN+rVV10": {"on_each_member's_sign": {"agree": 3, "disagree": 0}, "on_each_pair's_order": {"agree": 1, "disagree": 0, "too_close_to_tell": 2}, "mean_difference": 2.0, "mean_absolute_difference_as_percent_of_the_mean_size": 7.9, "mean_absolute_difference_in_changes_between_members_as_percent_of_their_mean_size": 18.2}, "LDA against r²SCAN+rVV10": {"on_each_member's_sign": {"agree": 3, "disagree": 0}, "on_each_pair's_order": {"agree": 1, "disagree": 0, "too_close_to_tell": 2}, "mean_difference": 1.27, "mean_absolute_difference_as_percent_of_the_mean_size": 5.0, "mean_absolute_difference_in_changes_between_members_as_percent_of_their_mean_size": 18.2}, "HSE06 against r²SCAN+rVV10": {"on_each_member's_sign": {"agree": 3, "disagree": 0}, "on_each_pair's_order": {"agree": 0, "disagree": 0, "too_close_to_tell": 3}, "mean_difference": 2.17, "mean_absolute_difference_as_percent_of_the_mean_size": 9.1, "mean_absolute_difference_in_changes_between_members_as_percent_of_their_mean_size": 148.5}}}, {"quantity": "the polar phase's gap, in eV", "methods_and_checks": ["DFT, from structures that the learned potential PET-MAD proposed. Each semilocal functional has its own relaxations, and any other method is a single point on those of r²SCAN+rVV10. A film is a bulk cell, strained from its own composition's stress-free polar phase. The gap counts a defect's level. The nearest checks against measurements follow. The HSE06 gap, against a film of Hf0.5Zr0.5O2: 6% too high on 1 value (mark 10%). This met our marks."], "members": [{"member": "Hf0.5Zr0.5O2", "note": "The polar phase isn't kept in r²SCAN.", "r²SCAN+rVV10": 3.85, "PBEsol": 3.43, "LDA": 3.36, "HSE06": 4.92}, {"member": "HfO2", "note": "The polar phase isn't kept in r²SCAN.", "r²SCAN+rVV10": 3.94, "PBEsol": 3.51, "LDA": 3.42, "HSE06": 5.02}, {"member": "ZrO2", "note": "The polar phase isn't kept in r²SCAN.", "r²SCAN+rVV10": 3.78, "PBEsol": 3.37, "LDA": 3.31, "HSE06": 4.85}], "agreement": {"margin": 0.03, "all methods": {"on_each_member's_sign": {"agree": 3, "disagree": 0}, "on_each_pair's_order": {"agree": 3, "disagree": 0}}, "PBEsol against r²SCAN+rVV10": {"on_each_member's_sign": {"agree": 3, "disagree": 0}, "on_each_pair's_order": {"agree": 3, "disagree": 0}, "mean_difference": -0.42, "mean_absolute_difference_as_percent_of_the_mean_size": 10.9, "mean_absolute_difference_in_changes_between_members_as_percent_of_their_mean_size": 12.5}, "LDA against r²SCAN+rVV10": {"on_each_member's_sign": {"agree": 3, "disagree": 0}, "on_each_pair's_order": {"agree": 3, "disagree": 0}, "mean_difference": -0.493, "mean_absolute_difference_as_percent_of_the_mean_size": 12.8, "mean_absolute_difference_in_changes_between_members_as_percent_of_their_mean_size": 31.3}, "HSE06 against r²SCAN+rVV10": {"on_each_member's_sign": {"agree": 3, "disagree": 0}, "on_each_pair's_order": {"agree": 3, "disagree": 0}, "mean_difference": 1.07, "mean_absolute_difference_as_percent_of_the_mean_size": 27.8, "mean_absolute_difference_in_changes_between_members_as_percent_of_their_mean_size": 6.2}}}, {"quantity": "the barrier to uniform reversal across the cation planes, in meV per formula unit", "methods_and_checks": ["DFT, from structures that the learned potential PET-MAD proposed. Each semilocal functional has its own relaxations, and any other method is a single point on those of r²SCAN+rVV10. A film is a bulk cell, strained from its own composition's stress-free polar phase. A barrier is its top over the starting state, so it leaves out the larger climb from any lower structure on the way. Barriers have no measured values. The nearest checks against measurements follow, for r²SCAN+rVV10. The steepest slope of a uniform reversal's energy against its polarisation, on the route where it's least, against the coercive fields along c of (111) HfO2 films with Ce, Y or Zr: 7.7 times as large on 5 values (mark 50%). This missed our marks. Films switch by nuclei and moving walls."], "members": [{"member": "Hf0.5Zr0.5O2", "note": "The polar phase isn't kept in r²SCAN.", "r²SCAN+rVV10": 153.3, "PBEsol": 152.8, "LDA": 136.0, "HSE06": 194.0}, {"member": "HfO2", "note": "The polar phase isn't kept in r²SCAN.", "r²SCAN+rVV10": 168.4, "PBEsol": 166.8, "LDA": 150.3, "HSE06": 204.9}, {"member": "ZrO2", "note": "The polar phase isn't kept in r²SCAN.", "r²SCAN+rVV10": 143.0, "PBEsol": 142.9, "LDA": 125.6, "HSE06": 187.3}], "agreement": {"margin": 2.0, "all methods": {"on_each_member's_sign": {"agree": 3, "disagree": 0}, "on_each_pair's_order": {"agree": 3, "disagree": 0}}, "PBEsol against r²SCAN+rVV10": {"on_each_member's_sign": {"agree": 3, "disagree": 0}, "on_each_pair's_order": {"agree": 3, "disagree": 0}, "mean_difference": -0.733, "mean_absolute_difference_as_percent_of_the_mean_size": 0.5, "mean_absolute_difference_in_changes_between_members_as_percent_of_their_mean_size": 5.9}, "LDA against r²SCAN+rVV10": {"on_each_member's_sign": {"agree": 3, "disagree": 0}, "on_each_pair's_order": {"agree": 3, "disagree": 0}, "mean_difference": -17.6, "mean_absolute_difference_as_percent_of_the_mean_size": 11.4, "mean_absolute_difference_in_changes_between_members_as_percent_of_their_mean_size": 3.1}, "HSE06 against r²SCAN+rVV10": {"on_each_member's_sign": {"agree": 3, "disagree": 0}, "on_each_pair's_order": {"agree": 3, "disagree": 0}, "mean_difference": 40.5, "mean_absolute_difference_as_percent_of_the_mean_size": 26.1, "mean_absolute_difference_in_changes_between_members_as_percent_of_their_mean_size": 30.7}}}, {"quantity": "the barrier on the lowest free path found, in meV per formula unit", "methods_and_checks": ["DFT, from structures that the learned potential PET-MAD proposed. Each semilocal functional has its own relaxations, and any other method is a single point on those of r²SCAN+rVV10. A film is a bulk cell, strained from its own composition's stress-free polar phase. A barrier is its top over the starting state, so it leaves out the larger climb from any lower structure on the way. On a free path the rows of atoms needn't reverse in step, so its barrier depends on the cell's size. The main method is r²SCAN+rVV10. The other methods have only the saddle that is highest in the main one. Barriers have no measured values. The nearest checks against measurements follow, for r²SCAN+rVV10. The steepest slope of a uniform reversal's energy against its polarisation, on the route where it's least, against the coercive fields along c of (111) HfO2 films with Ce, Y or Zr: 7.7 times as large on 5 values (mark 50%). This missed our marks. Films switch by nuclei and moving walls."], "members": [{"member": "Hf0.5Zr0.5O2", "note": "The polar phase isn't kept in r²SCAN. Not every route had a reversed state to search towards.", "r²SCAN+rVV10": 40.7, "PBEsol": 36.6, "LDA": 34.2, "HSE06": 47.1}, {"member": "HfO2", "note": "The polar phase isn't kept in r²SCAN. Not every route had a reversed state to search towards.", "r²SCAN+rVV10": 46.7, "PBEsol": 36.0, "LDA": 36.5, "HSE06": 44.4}, {"member": "ZrO2", "note": "The polar phase isn't kept in r²SCAN. Not every route had a reversed state to search towards.", "r²SCAN+rVV10": 44.2, "PBEsol": 32.6, "LDA": 32.9, "HSE06": 45.1}], "agreement": {"margin": 2.0, "all methods": {"on_each_member's_sign": {"agree": 3, "disagree": 0}, "on_each_pair's_order": {"agree": 0, "disagree": 2, "too_close_to_tell": 1}}, "PBEsol against r²SCAN+rVV10": {"on_each_member's_sign": {"agree": 3, "disagree": 0}, "on_each_pair's_order": {"agree": 1, "disagree": 1, "too_close_to_tell": 1}, "mean_difference": -8.8, "mean_absolute_difference_as_percent_of_the_mean_size": 20.1, "mean_absolute_difference_in_changes_between_members_as_percent_of_their_mean_size": 125.0}, "LDA against r²SCAN+rVV10": {"on_each_member's_sign": {"agree": 3, "disagree": 0}, "on_each_pair's_order": {"agree": 2, "disagree": 0, "too_close_to_tell": 1}, "mean_difference": -9.33, "mean_absolute_difference_as_percent_of_the_mean_size": 21.3, "mean_absolute_difference_in_changes_between_members_as_percent_of_their_mean_size": 80.0}, "HSE06 against r²SCAN+rVV10": {"on_each_member's_sign": {"agree": 3, "disagree": 0}, "on_each_pair's_order": {"agree": 0, "disagree": 1, "too_close_to_tell": 2}, "mean_difference": 1.67, "mean_absolute_difference_as_percent_of_the_mean_size": 7.3, "mean_absolute_difference_in_changes_between_members_as_percent_of_their_mean_size": 145.0}}}, {"quantity": "the polarisation that reverses across the cation planes, in μC/cm²", "methods_and_checks": ["DFT, from structures that the learned potential PET-MAD proposed. Each semilocal functional has its own relaxations, and any other method is a single point on those of r²SCAN+rVV10. A film is a bulk cell, strained from its own composition's stress-free polar phase. The nearest checks against measurements follow, for r²SCAN+rVV10. The polarisation by the tetragonal route, against spontaneous ones inferred from Y-doped HfO2 films: 12% off on 3 values (mark 20%). This met our marks. That polarisation, against √3 times the remanent one of (111) HfO2 films with Ce, Y or Zr: 2.1 times as large on 5 values (mark 20%); the changes are 46% off; 2 of 2 go the right way. This missed our marks. A remanent value counts only the part of a film that is polar and switches."], "members": [{"member": "Hf0.5Zr0.5O2", "note": "The polar phase isn't kept in r²SCAN.", "r²SCAN+rVV10": 72.1, "PBEsol": 72.0, "LDA": 68.7}, {"member": "HfO2", "note": "The polar phase isn't kept in r²SCAN.", "r²SCAN+rVV10": 73.6, "PBEsol": 73.7, "LDA": 69.6}, {"member": "ZrO2", "note": "The polar phase isn't kept in r²SCAN.", "r²SCAN+rVV10": 72.2, "PBEsol": 72.1, "LDA": 68.8}], "agreement": {"margin": 0.3, "all methods": {"on_each_member's_sign": {"agree": 3, "disagree": 0}, "on_each_pair's_order": {"agree": 2, "disagree": 0, "too_close_to_tell": 1}}, "PBEsol against r²SCAN+rVV10": {"on_each_member's_sign": {"agree": 3, "disagree": 0}, "on_each_pair's_order": {"agree": 2, "disagree": 0, "too_close_to_tell": 1}, "mean_difference": -0.0333, "mean_absolute_difference_as_percent_of_the_mean_size": 0.1, "mean_absolute_difference_in_changes_between_members_as_percent_of_their_mean_size": 13.3}, "LDA against r²SCAN+rVV10": {"on_each_member's_sign": {"agree": 3, "disagree": 0}, "on_each_pair's_order": {"agree": 2, "disagree": 0, "too_close_to_tell": 1}, "mean_difference": -3.6, "mean_absolute_difference_as_percent_of_the_mean_size": 5.0, "mean_absolute_difference_in_changes_between_members_as_percent_of_their_mean_size": 40.0}}}]}